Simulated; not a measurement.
{"title": "Selective deposition: a molecule's loss from a full layer of aniline on bare cubic TaN(100), distorted, by H₂O [water]", "notation": "A star marks what is bound to the surface. Where an atom or a bond is called the face's, it may be the layer's.", "scope": "Only a few sorts of loss were searched, and “the by-product” is whatever leaves the layer. The co-reactant has to react within the layer. Any that splits elsewhere on the metal and diffuses in is left out. No other isomer of what leaves was searched.", "series": [{"series": "Selective deposition: a molecule's loss from a layer of aniline on each surface, by H₂O [water]", "what_changes": "the surface"}, {"series": "Selective deposition: a molecule's loss from a layer of each inhibitor on bare cubic TaN(100), distorted, by H₂O [water]", "what_changes": "the inhibitor"}, {"series": "Selective deposition: a molecule's loss from a layer of aniline on bare cubic TaN(100), distorted, by each co-reactant", "what_changes": "the co-reactant"}], "method": {"slab": "The slab was cut from the bulk crystal, with 3 atomic layers. The lowest is held at the bulk's places. The best arrangements from annealing with the learned potential PET-MAD-S were at most 0.01 eV lower in DFT. It carries a layer of C₆H₆N from aniline, held by C–Ta and N–Ta bonds (aniline → C₆H₆N* + ½ H₂), with 6 in the cell, or 3.9 per nm². Learned potentials proposed that packing, and it's full by our own criterion. For each sort of loss up to three molecules were tried, from the half that the potential finds better held (or the nearest pairs, for a disulfide), and the easiest is given. A weaker one may go sooner, and the last ones later. For this record DFT relaxed all but the 32 held atoms of the slab's 174 (Ta₄₈C₃₆H₃₆N₅₄), in a periodic cell of 12.41 by 12.41 Å at 90° (1.54 nm²) that is 25 Å high.", "dft": "Plane-wave PAW DFT, with a cutoff of 540 eV (around which the plane waves fade out), a 3×3 mesh of k-points centred on Γ, Gaussian smearing of 0.2 eV and a dipole correction. Each gas is one molecule in a box, at the same cutoff. Structures were converged on r²SCAN+rVV10's own forces, to 0.03 eV/Å unless a doubt says otherwise, by our optimiser, in which a learned potential only chooses the next point. Each energy is then a single point with a search for lower electronic states, magnetic ones included. The values in optB88-vdW, rev-vdW-DF2 and RPBE are such single points on r²SCAN+rVV10's structures, and not those methods' own minima or saddles. RPBE has no dispersion term, so can put a state that dispersion binds, as it does a large adsorbed molecule, far too high.", "search_for_poses": "The bound state is the lowest unreacted one that the searches for reactions met, so only places near the reacting sites were tried.", "search_for_reactions": "The sorts of reaction were chosen by rule, from the molecule's groups and the face's sites. Each was searched with the potential PET-MAD (PET-MAD-S 1.6, learned from r²SCAN without spin), with D3(BJ) added, from many docked starts at a few sites of each kind, by climbing from half-made bonds and by driving them. It would flatten this face, so its forces on the face's atoms were shifted to vanish at DFT's structure. DFT followed the likeliest paths of the likeliest sorts, going by their tops and by how firmly their products are held. A product is its own path's, where one was joined, and a lower one may lie at another site. A saddle has a negative curvature in DFT, and was followed down on both sides. No barrier was searched for between the gas, the bound state and a path's own start. A lower path, or another reaction altogether, may exist.", "warnings": "The optimiser's points go through the program's interface for dynamics, which can warn of a trajectory's energy whenever the search jumps to an unrelated structure. A real change of electronic state at a given structure shows against its single point, and is then listed as a doubt.", "states": "All of these are r²SCAN+rVV10's, unless a key names another method. An atom's number is its place in the cell, and a bonded neighbour is any atom within about 1.3 times the sum of the covalent radii, which at a saddle can be a mere contact. An imaginary wavenumber is from DFT's curvature along a direction that the optimiser's model gave, so its size is a lower limit. Atoms' moments are Hirshfeld's. Where a molecule has no bound empty level, its LUMO is a state of its box. A d band's centre is taken from 10 eV below the Fermi level to 5 eV above. The dipole is the whole cell's, and is positive where its positive end is on top. Lists of vibrations hold the other atoms still, and so can give a smaller imaginary one. Positions are those of the molecule and the atoms that hold it, with the vacuum along +z."}, "known_errors": ["This method's transition states missed our check against measurements: r²SCAN+rVV10 put 18 of 19, mostly of small molecules on silicon and metals, lower against the gas than experiments do, and was off by 0.38 eV on average (76% of their mean size, or 3.7 decades in a rate at 250 °C), and rev-vdW-DF2 by 0.30 eV (59%). A second check judged r²SCAN+rVV10's mean errors by pass marks that we fixed beforehand. Its measurements are mostly of small molecules, and its desorptions mostly of weakly bound ones, near 200 K. The 55 free-energy barriers to desorption from metals were 22% off, mostly too high, which passes, but is no better than guessing one value for all (rev-vdW-DF2 was 30% off, mostly too low, and misses). Without Au and Ag r²SCAN+rVV10's error is 32%, which would miss. The 31 on bare oxides and graphite were 18% off, which passes (rev-vdW-DF2 was 29% off, and misses). The 20 prefactors of desorption were 1.5 decades off, mostly too high, which only just passes, but is no better than guessing one value for all. The 16 free-energy barriers to a first reaction on metals were 26% off, mostly too low, which misses (rev-vdW-DF2 was 26% off, mostly too low, and misses). The 14 free-energy barriers to a layer's decomposition on metals were 51% off, mostly too high, which misses, and is no better than guessing one value for all (rev-vdW-DF2 was 50% off, and misses). The worst was four times too high, in a perfect layer that left its fragments no free site, and 3 more layers gave no value. The 10 chances that a precursor reacts at a collision were 4.2 decades off, too high in 8, which misses, and is no better than guessing one value for all (rev-vdW-DF2 was 4.0 decades off, too high in 8, and misses). About half of those references are our estimates from the dose that saturates a face, whereas the calculation is for its best site. The 12 chances that H₂ or CH₄ reacts at a collision with a metal were 1.6 decades off, too high in 12, which passes (rev-vdW-DF2 was 1.0 decades off, too high in 10, and passes). The 43 full layers' densities were 27% off, which misses. On metals the outcome was right for 42 of 43 molecules that react on heating, and 18 of 27 that leave whole, which misses. Another 5 of its slowest cases hadn't ended. No rate was checked for a precursor of Mo, Ru or Hf, on a native oxide, or for any precursor on a layer.", "Outside the rates, energies are electronic ones, extrapolated to no smearing, with no zero-point, thermal or entropy terms and no spin–orbit coupling. They hold for this slab and coverage, and the slab's size wasn't varied for this case.", "The layer is one small, perfect patch, and its neighbours' rearranging adds noise to every energy. A molecule beside a gap, a step or an earlier loss may go much sooner. One that has made further bonds to the face or to its neighbours, which this layer leaves out, may go much later.", "These are calculated steps on ideal slabs, and no forecast of whether or where a film grows, even where the methods agree. A rule that we built on such steps called 22 of 50 published cases of selective deposition rightly (44%), where always saying “no selectivity” gets 25.", "The TaN(100) slab isn't in its lowest form. The values here count from the slab as it was prepared, unless they say otherwise. We didn't test whether a state has taken a lower form.", "Our TaN(100) has only three planes, which may be too few. "], "doubts": ["Real cubic TaN has vacancies. This perfect, thin slab distorts, which lifts one top N in four and lowers the energy by about 0.17 eV for each top Ta. That pattern is this cell's, not a measured one, and an adsorbate can change it.", "Some of these results are doubtful; see the notes after them."], "binding": {"reference": "The binding counts from another form of the surface, 0.05 eV above the prepared one in r²SCAN+rVV10, which was met in this search, so that the surface's own rearrangement isn't taken for binding. “The surface alone” below is that form, whose levels and dipole can differ from the prepared one's.", "value": {"quantity": "adsorption energy, which is negative where it binds. With its sign turned it's the barrier to desorption, if none lies in the way of adsorption", "eV": {"r²SCAN+rVV10": -1.24, "optB88-vdW": -1.12, "rev-vdW-DF2": -1.1, "RPBE": -0.29}, "agreement": "The slab's 3 methods with dispersion agree on the sign, and span 0.14 eV, or 11% of r²SCAN+rVV10's value. RPBE, without dispersion, has the same sign as r²SCAN+rVV10."}, "held_by": "1 bond between its O and the face's Ta", "shortest_distances_Å": {"its O to the face's Ta": 2.21}, "states": {"the surface alone": {"bonded_neighbours_Å": {"Ta75": "N59 2.10, N86 2.17, N90 2.18, N87 2.21, N91 2.23"}, "bader_charges_e": {"Ta75": 1.93}, "moments_muB": {"cell": 0.36, "Ta75": -0.08}, "work_function_eV": 2.5, "d_band_centres_from_the_fermi_level_eV": {"Ta75": -0.22}, "cell's_moment_by_method_muB": {"r²SCAN+rVV10": 0.4, "rev-vdW-DF2": 0.4, "optB88-vdW": 0.4, "RPBE": 0.2}, "dipole_e_Å": 0.86}, "the free molecule": {"bonded_neighbours_Å": {"O175": "H176 0.96, H177 0.96", "H177": "O175 0.96"}, "bader_charges_e": {"O175": -1.13, "H177": 0.57}, "homo_lumo_gap_eV": {"r²SCAN+rVV10": 7.22}}, "the bound molecule": {"bonded_neighbours_Å": {"Ta75": "N86 2.18, N90 2.19, N87 2.22, N59 2.22, N91 2.25, O175 2.21", "O175": "H177 0.98, H176 0.98, Ta75 2.21", "H177": "O175 0.98"}, "bader_charges_e": {"Ta75": 2.01, "O175": -1.22, "H177": 0.61, "sum over the atoms from the gas": 0.0}, "moments_muB": {"cell": -0.89, "Ta75": 0.0, "O175": 0.0, "H177": 0.0}, "work_function_eV": 2.38, "dipole_e_Å": 0.9}}, "vibrations": {"method": "r²SCAN+rVV10, harmonic, with imaginary wavenumbers written as negative", "moving_atoms": "H3O", "zero_point_energy_less_the_reactants_eV": 0.13, "wavenumbers_per_cm": [3477, 3436, 3116, 1584, 1291, 881, 751, 696, 387, 363, 265, 217]}, "positions_Å": "N59 10.89 -1.37 8.05; Ta75 10.83 -1.64 10.25; N86 9.28 -3.17 10.40; N87 9.35 0.01 10.36; N90 12.48 -3.05 10.53; N91 12.30 0.04 10.50; O175 10.66 -1.86 12.44; H176 9.71 -1.79 12.68; H177 10.93 -2.77 12.67"}, "notes_on_the_binding": ["In optB88-vdW the atoms' moments differ much from r²SCAN+rVV10's in the surface alone.", "In rev-vdW-DF2 the atoms' moments differ much from r²SCAN+rVV10's in the surface alone and the bound molecule.", "RPBE's values are less sure, since the program warned of the surface alone (changed order, unconfirmed state)."], "reactions": [{"sort": "the group's replacement by the co-reactant", "equation": "C₆H₆N* + H₂O → aniline + OH*", "outcome": "DFT joined no sound path from the reactants to the product. A further search near the proposed top found a saddle.", "doubts": ["Some of these results are doubtful; see the notes after them."], "reference": "Its energies count from another form of the surface, 0.05 eV above the prepared one in r²SCAN+rVV10.", "values": [{"quantity": "barrier, from the bound molecule to the highest saddle", "eV": {"r²SCAN+rVV10": 0.49, "optB88-vdW": 0.48, "rev-vdW-DF2": 0.46, "RPBE": 0.62}, "agreement": "The slab's 3 methods with dispersion span 0.03 eV, or 6% of r²SCAN+rVV10's value."}, {"quantity": "energy of the highest saddle, from the reactants apart", "eV": {"r²SCAN+rVV10": -0.75, "optB88-vdW": -0.64, "rev-vdW-DF2": -0.64, "RPBE": 0.33}, "agreement": "The slab's 3 methods with dispersion agree on the sign, and span 0.11 eV, or 15% of r²SCAN+rVV10's value. RPBE, without dispersion, has the opposite sign to r²SCAN+rVV10."}, {"quantity": "reaction energy with the by-product in the gas, from the reactants apart", "eV": {"r²SCAN+rVV10": 0.46, "optB88-vdW": 0.45, "rev-vdW-DF2": 0.35, "RPBE": -1.44}, "agreement": "The slab's 3 methods with dispersion agree on the sign, and span 0.11 eV, or 24% of r²SCAN+rVV10's value. RPBE, without dispersion, has the opposite sign to r²SCAN+rVV10."}], "notes": ["The path was built on another form of the surface, to which the potential relaxed it. In DFT that lies 0.05 eV above the prepared one, whose place it takes as the reference.", "In optB88-vdW the atoms' moments differ much from r²SCAN+rVV10's in the surface before the step, the surface after the step and the saddle.", "In rev-vdW-DF2 the atoms' moments differ much from r²SCAN+rVV10's in the surface before the step, the adsorbed complex, the surface after the step and the saddle.", "RPBE's values are less sure, since the program warned of the surface before the step and the surface after the step (changed order, unconfirmed state)."], "states": [{"state": "the saddle", "lengths_Å": {"H176–C103": 1.34, "O175–H176": 1.3, "O175–Ta75": 2.08, "N97–Ta72": 2.28, "C103–Ta71": 2.43}, "imaginary_wavenumber_per_cm": 1086, "bonded_neighbours_Å": {"Ta71": "N82 2.14, N83 2.22, N55 2.23, N87 2.26, N86 2.28, C103 2.43", "Ta72": "N84 2.13, N87 2.16, N83 2.17, N56 2.21, N88 2.27, N97 2.28", "Ta75": "O175 2.08, N86 2.20, N90 2.20, N87 2.21, N59 2.25, N91 2.25", "N97": "H104 1.02, H105 1.03, C98 1.45, Ta72 2.28", "C103": "H176 1.34, C102 1.41, C98 1.41, Ta71 2.43", "O175": "H177 0.97, Ta75 2.08", "H176": "C103 1.34"}, "bader_charges_e": {"Ta71": 1.95, "Ta72": 2.06, "Ta75": 2.09, "N97": -1.18, "C103": -0.38, "O175": -1.19, "H176": 0.43}, "moments_muB": {"cell": -0.97, "Ta71": -0.01, "Ta72": 0.0, "Ta75": 0.0, "N97": 0.0, "C103": 0.0, "O175": 0.0, "H176": 0.0}, "work_function_eV": 2.4, "dipole_e_Å": 0.89}, {"state": "the surface after the step", "is": "a minimum", "lengths_Å": {"O175–Ta66": 1.97}, "bonded_neighbours_Å": {"Ta66": "O175 1.97, N81 2.15, N82 2.21, N93 2.23, N94 2.24, N50 2.30", "Ta67": "N51 2.09, N83 2.12, N82 2.18, N94 2.20, N95 2.25", "O175": "H177 0.96, Ta66 1.97"}, "bader_charges_e": {"Ta66": 2.31, "Ta67": 1.98, "O175": -1.21}, "moments_muB": {"cell": -0.08, "Ta66": 0.01, "Ta67": -0.04, "O175": 0.0}, "work_function_eV": 2.64, "cell's_moment_by_method_muB": {"r²SCAN+rVV10": 0.1, "rev-vdW-DF2": 0.3, "optB88-vdW": 0.4, "RPBE": 0.2}, "dipole_e_Å": 0.77}], "vibrations_at_its_top": {"method": "r²SCAN+rVV10, harmonic, with imaginary wavenumbers written as negative", "note": "The whole molecule that moves in these is another of the layer's. Of the one that reacts, only the atoms at or beside its changing bonds move.", "moving_atoms": "C7H9NO", "zero_point_energy_less_the_reactants_eV": -0.01}, "positions_Å": {"the surface after the step": "N55 7.75 10.68 8.08; N56 7.76 14.13 8.06; N59 10.85 11.01 8.15; Ta66 4.67 7.74 10.42; Ta71 7.68 10.94 10.39; Ta72 7.68 13.83 10.28; Ta75 10.86 10.76 10.22; N82 6.24 9.29 10.46; N83 6.06 12.41 10.55; N84 6.25 15.44 10.46; N86 9.30 9.28 10.43; N87 9.34 12.40 10.37; N88 9.24 15.48 10.36; N90 12.49 9.37 10.59; N91 12.30 12.44 10.50; N97 7.71 13.65 12.53; C98 7.42 12.40 13.25; C102 7.25 10.04 13.40; C103 7.52 11.16 12.59; H104 7.10 14.38 12.92; H105 8.67 13.92 12.78; O175 4.47 7.79 12.38; H177 4.81 7.02 12.84"}, "notes_on_the_results": {"doubts": ["The program warned of the electronic state or energy of the adsorbed complex (unconfirmed state).", "The program warned of the electronic state or energy of the surface after the step (changed order, unconfirmed state).", "The program warned of the electronic state or energy of the saddle (unconfirmed state)."]}}], "rates": {"about": "Rates are by transition-state theory, from each named method's energies on r²SCAN+rVV10's structures, with a value for each temperature. The spread is the range of the methods' logarithms. rev-vdW-DF2 and optB88-vdW are close kin, so their agreement shows little. Gases are ideal, with their translation, rigid rotation, symmetry number and spin. Calculated vibrations are r²SCAN+rVV10's harmonic ones, of the whole molecule and of the surface's light atoms that it engages. A small imaginary one counts as real, and any under 50 cm⁻¹ is raised to that. Every site is taken to cover 0.2 nm², to match the calculated one, to ignore its neighbours and to trap each molecule that strikes it while it's empty. Desorption follows from that by detailed balance. “At once” marks a constant over kT/h, about 10¹³ s⁻¹, where this theory fails and no spread is given. A reaction's rate is how fast an unreacted site is converted for good, if that were its only reaction. A layer's group that leaves as a molecule counts as lost only once it's in the gas. The rate includes the wait for a molecule, so it can't exceed the collisions, and methods that all reach that limit may still differ on the barrier. Tunnelling, other conformers and a weakly bound molecule's free gliding are left out, so the spread isn't the whole error. These are single steps on an ideal face, and not rates of growth.", "celsius": [150, 250, 350, 450], "gas_pressure_Pa": 10, "log10_collisions_with_a_site_per_second": [4.8, 4.7, 4.7, 4.7], "the_whole_molecule": {"vibrations": "calculated", "entropy_of_adsorption_J_per_mol_K_at_250_C_and_1_bar": -159, "desorption": {"log10_prefactor_per_second_at_250_C": 16.8, "arrhenius_activation_energy_eV_at_250_C": {"r²SCAN+rVV10": 1.13, "rev-vdW-DF2": 0.99, "optB88-vdW": 1.01}, "log10_rate_constant_per_second": {"r²SCAN+rVV10": [3.3, 5.9, 7.7, 8.9], "rev-vdW-DF2": [5.0, 7.3, 8.8, 9.9], "optB88-vdW": [4.8, 7.1, 8.6, 9.7], "spread": [1.7, 1.4, 1.1, 1.0]}}, "log10_share_of_sites_taken_if_it_did_not_react": {"r²SCAN+rVV10": [0.0, -1.2, -3.0, -4.3], "rev-vdW-DF2": [-0.4, -2.6, -4.1, -5.2], "optB88-vdW": [-0.3, -2.4, -3.9, -5.1], "spread": [0.4, 1.4, 1.1, 0.9]}}, "reactions": [{"equation": "C₆H₆N* + H₂O → aniline + OH*", "vibrations": "calculated", "over_its_transition_state_from_the_bound_molecule": {"log10_prefactor_per_second_at_250_C": 12.7, "arrhenius_activation_energy_eV_at_250_C": {"r²SCAN+rVV10": 0.37, "rev-vdW-DF2": 0.34, "optB88-vdW": 0.36}, "log10_rate_constant_per_second": {"r²SCAN+rVV10": [8.3, 9.1, 9.7, 10.1], "rev-vdW-DF2": [8.6, 9.4, 9.9, 10.3], "optB88-vdW": [8.4, 9.2, 9.8, 10.2], "spread": [0.3, 0.3, 0.2, 0.2]}}, "log10_chance_that_a_colliding_molecule_reacts_before_it_leaves": {"r²SCAN+rVV10": [-2.6, -1.6, -1.0, -0.6], "rev-vdW-DF2": [-1.3, -0.7, -0.3, -0.3], "optB88-vdW": [-2.5, -1.5, -0.9, -0.6], "spread": [1.3, 0.9, 0.7, 0.3]}, "log10_rate_per_site_per_second": {"r²SCAN+rVV10": [0.7, 3.1, 3.7, 4.1], "rev-vdW-DF2": [3.3, 4.1, 4.4, 4.4], "optB88-vdW": [2.0, 3.2, 3.8, 4.1], "spread": [2.6, 1.0, 0.7, 0.3]}}]}, "notes_on_the_results": {"doubts": ["The program warned of the electronic state or energy of the bound molecule (unconfirmed state)."]}, "run_times": ["r²SCAN+rVV10 relaxation, with the learned potential PET-MAD choosing the steps, 6 runs (163 to 177 atoms): 1,910 to 8,858 s each on 32 vCPUs (AMD EPYC, Intel Xeon).", "r²SCAN+rVV10 single point, with a search for lower electronic states, 7 runs (163 to 177 atoms): 1,726 to 5,255 s each on 32 vCPUs (AMD EPYC, Intel Xeon).", "r²SCAN+rVV10 relaxation of a molecule in the DFT code, with the learned potential PET-MAD choosing the steps, 2 runs (3 to 14 atoms): 14 to 37 s each on 8 vCPUs (AMD EPYC, Intel Xeon).", "r²SCAN+rVV10 single point of a molecule in the DFT code, with a search for lower electronic states, 2 runs (3 to 14 atoms): 15 to 169 s each on 8 vCPUs (AMD EPYC, Intel Xeon).", "search for the step's paths with the learned potential PET-MAD and D3(BJ) (177 atoms): 5,159 s on 32 vCPUs (AMD EPYC).", "r²SCAN+rVV10 search for saddles and their ends in the DFT code, with the learned potential PET-MAD choosing the steps (177 atoms): 54,223 s on 32 vCPUs (Intel Xeon).", "search for the lowest product with the learned potential PET-MAD and D3(BJ) (177 atoms): 594 s on 32 vCPUs (AMD EPYC).", "r²SCAN+rVV10 search near a path's top in the DFT code, with the learned potential PET-MAD choosing the steps (177 atoms): 6,654 s on 32 vCPUs (AMD EPYC).", "rev-vdW-DF2 single point, with a search for lower electronic states, 4 runs (163 to 177 atoms): 1,750 to 4,518 s each on 32 vCPUs (AMD EPYC, Intel Xeon).", "optB88-vdW single point, with a search for lower electronic states, 4 runs (163 to 177 atoms): 1,613 to 2,514 s each on 32 vCPUs (AMD EPYC).", "RPBE single point, with a search for lower electronic states, 4 runs (163 to 177 atoms): 1,205 to 1,726 s each on 32 vCPUs (AMD EPYC, Intel Xeon).", "anneals by molecular dynamics, and relaxations with a learned potential, and not DFT (163 atoms): 21 s on one shared H100.", "rev-vdW-DF2 single point of a molecule in the DFT code, with a search for lower electronic states, 2 runs (3 to 14 atoms): 9 to 28 s each on 8 vCPUs (AMD EPYC).", "optB88-vdW single point of a molecule in the DFT code, with a search for lower electronic states, 2 runs (3 to 14 atoms): 16 to 31 s each on 8 vCPUs (AMD EPYC).", "RPBE single point of a molecule in the DFT code, with a search for lower electronic states, 2 runs (3 to 14 atoms): 6 to 18 s each on 8 vCPUs (AMD EPYC).", "r²SCAN+rVV10 force constants by finite differences in the DFT code, 8 runs (163 to 177 atoms): 2,672 to 10,304 s each on 32 vCPUs (AMD EPYC, Intel Xeon).", "r²SCAN+rVV10 force constants by finite differences in the DFT code, 2 runs (3 to 14 atoms): 57 to 614 s each on 8 vCPUs (AMD EPYC, Intel Xeon)."]}